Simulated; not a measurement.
{"formula": "Ti3AlC2", "space_group": "P6_3/mmc", "property": "phonon spectrum", "method": {"name": "harmonic phonons by finite displacements in r²SCAN", "program": "The DFT code for the forces and phonopy 4.13 for the interpolation, with our own scripts for the force constants and sums", "known_error": "In our tests on crystals that r²SCAN makes metals without moments, the entropy at 298 K was typically 2% from the measured one and at worst 13% too low (13 crystals), the highest optical frequency at Γ, without any longitudinal shift, typically 4% and at worst 14% (14), and the zone's boundary wasn't tested."}, "notes": ["The force constants are from frozen waves at 8 distinct wavevectors, on a superlattice that is at least 12 Å across.", "The electrons are smeared by 0.15 eV, which weakens any anomaly that comes from the Fermi surface.", "The sums over the modes are given whether or not the crystal survives to each temperature, and leave out anharmonicity, thermal expansion and the electrons' part.", "The k-points can move a metal's low modes far: in our tests a denser mesh raised one by half in one metal, and made a large imaginary one real in another.", "An instability that the Fermi surface causes between the calculated wavevectors could be missed, as could a weak one to a uniform strain.", "The Debye temperature is that of a Debye spectrum with the same mean frequency, and can lie far from the usual one, which rests on the sound waves.", "The dispersion's lines are in the reciprocal axes of the conventional cell, and run from Γ up to the wave that doubles the primitive cell. A point with * is interpolated, which is least sure for the lowest branches, and can make a real mode imaginary."], "values": {"has_imaginary_modes": false, "highest_frequency_cm-1": 709, "optical_frequencies_at_gamma_cm-1": [77, 77, 118, 128, 128, 170, 170, 186, 186, 202, 203, 203, 276, 280, 280, 281, 281, 292, 347, 399, 414, 548, 557, 627, 627, 627, 627, 628, 628, 628, 628, 669, 673], "frequencies_at_zone_boundary_cm-1": {"A": [48, 48, 48, 48, 75, 75, 149, 149, 149, 149, 197, 197, 197, 197, 235, 235, 280, 280, 280, 280, 326, 326, 408, 408, 553, 553, 627, 627, 627, 627, 628, 628, 628, 628, 671, 671], "M": [150, 150, 190, 193, 256, 260, 265, 268, 271, 273, 273, 273, 280, 292, 293, 305, 315, 316, 327, 344, 355, 356, 398, 402, 575, 577, 585, 585, 616, 617, 629, 630, 665, 666, 709, 709], "L": [150, 150, 192, 192, 261, 261, 262, 262, 271, 271, 273, 273, 293, 293, 293, 293, 315, 315, 336, 336, 355, 355, 400, 400, 576, 576, 585, 585, 616, 616, 629, 629, 666, 666, 709, 709]}, "dispersion_cm-1": {"(ζ, 0, 0)": {"ζ = 0": [0, 0, 0, 77, 77, 118, 128, 128, 170, 170, 186, 186, 202, 203, 203, 276, 280, 280, 281, 281, 292, 347, 399, 414, 548, 557, 627, 627, 627, 627, 628, 628, 628, 628, 669, 673], "ζ = 1/4": [145, 146, 152, 169, 180, 185, 199, 208, 222, 226, 235, 235, 253, 274, 283, 289, 292, 293, 295, 324, 337, 357, 386, 392, 566, 566, 617, 617, 620, 620, 631, 631, 639, 640, 666, 667], "ζ = 1/2": [150, 150, 190, 193, 256, 260, 265, 268, 271, 273, 273, 273, 280, 292, 293, 305, 315, 316, 327, 344, 355, 356, 398, 402, 575, 577, 585, 585, 616, 617, 629, 630, 665, 666, 709, 709]}, "(ζ, ζ, 0)": {"ζ = 0": [0, 0, 0, 77, 77, 118, 128, 128, 170, 170, 186, 186, 202, 203, 203, 276, 280, 280, 281, 281, 292, 347, 399, 414, 548, 557, 627, 627, 627, 627, 628, 628, 628, 628, 669, 673], "ζ = 1/3*": [177, 177, 209, 209, 257, 267, 274, 283, 283, 286, 286, 305, 307, 307, 308, 308, 308, 335, 353, 358, 358, 359, 359, 360, 578, 578, 579, 579, 645, 646, 659, 659, 660, 660, 679, 681], "ζ = 1/2": [150, 150, 190, 193, 256, 260, 265, 268, 271, 273, 273, 273, 280, 292, 293, 305, 315, 316, 327, 344, 355, 356, 398, 402, 575, 577, 585, 585, 616, 617, 629, 630, 665, 666, 709, 709]}, "(0, 0, ζ)": {"ζ = 0": [0, 0, 0, 77, 77, 118, 128, 128, 170, 170, 186, 186, 202, 203, 203, 276, 280, 280, 281, 281, 292, 347, 399, 414, 548, 557, 627, 627, 627, 627, 628, 628, 628, 628, 669, 673], "ζ = 1/4*": [25, 25, 38, 68, 68, 105, 135, 135, 163, 163, 191, 191, 202, 202, 213, 259, 280, 280, 281, 281, 307, 341, 402, 413, 550, 556, 627, 627, 627, 627, 628, 628, 628, 628, 670, 672], "ζ = 1/2": [48, 48, 48, 48, 75, 75, 149, 149, 149, 149, 197, 197, 197, 197, 235, 235, 280, 280, 280, 280, 326, 326, 408, 408, 553, 553, 627, 627, 627, 627, 628, 628, 628, 628, 671, 671]}}, "density_of_states": {"bin_width_cm-1": 40, "percent_of_modes": [0, 0, 1, 4, 8, 7, 14, 15, 10, 6, 0, 0, 0, 0, 8, 13, 8, 3]}, "mean_frequency_cm-1": 388, "mean_frequency_by_element_cm-1": {"Ti": 299, "Al": 221, "C": 604}, "debye_temperature_of_the_mean_frequency_K": 744, "widest_gap_cm-1": 134, "branch_groups": [{"branches": 24, "range_cm-1": [0, 414], "kinetic_energy_percent": {"Ti": 72, "Al": 25}}, {"branches": 12, "range_cm-1": [548, 709], "kinetic_energy_percent": {"C": 94}}], "zero_point_energy_meV_per_atom": 72.1, "vibrational_free_energy_meV_per_atom": {"50 K": 72, "100 K": 71, "200 K": 65, "298 K": 52, "600 K": -23, "1000 K": -177}, "vibrational_entropy_J_per_K_mol_atoms": {"50 K": 0.3, "100 K": 2.5, "200 K": 9.4, "298 K": 16.0, "600 K": 30.7, "1000 K": 42.8}, "isochoric_heat_capacity_J_per_K_mol_atoms": {"50 K": 1.1, "100 K": 6.0, "200 K": 14.1, "298 K": 18.5, "600 K": 22.9, "1000 K": 24.2}, "isochoric_specific_heat_at_298_K_J_per_g_K": 0.57, "mean_on_site_force_constant_N_per_m": {"Ti": 276, "Al": 85, "C": 266}, "rms_displacement_along_one_axis_at_298_K_Å": {"Ti": 0.052, "Al": 0.087, "C": 0.059}, "rms_displacement_along_one_axis_at_0_K_Å": {"Ti": 0.036, "Al": 0.056, "C": 0.05}, "rms_displacement_by_axis_at_298_K_Å": {"Ti": {"c": 0.052, "perpendicular to c": 0.052}, "Al": {"c": 0.064, "perpendicular to c": 0.096}, "C": {"c": 0.063, "perpendicular to c": 0.057}}}, "measured": ["The measured highest Raman-active phonon that isn't an LO mode is 663 cm⁻¹, by Raman scattering (quoted by Hu et al., Physical Chemistry Chemical Physics, 2015).", "A measured frequency includes anharmonicity, which a harmonic one leaves out, and a mode that the measurement doesn't see can lie higher.", "Measured: Debye temperature 760 K (from elastic constants, elastic measurements).", "Measured: Debye temperature 765 K (312 MAX phase, calorimetric).", "Measured: Debye temperature 758 K (polycrystal, from elastic constants, ultrasonic pulse-echo).", "Measured: highest zone-centre phonon 658 cm⁻¹ (Raman scattering)."], "structure": {"cell": {"a": 3.069, "c": 18.631}, "sites": [["Ti", "2a", 0, 0, 0], ["Ti", "4f", "1/3", "2/3", 0.1271], ["Al", "2b", 0, 0, 0.25], ["C", "4f", "1/3", "2/3", 0.5694]], "relaxed_in": "r²SCAN", "starting_structure": "a calculated one from the Materials Project"}, "ground_state": {"method": "r²SCAN", "program": "dft", "energy_above_hull_meV_per_atom": 0, "magnetic_order": "none"}, "notes_on_the_results": {"notes": ["The zone's boundary is listed only where a wave doubles the cell. The softest mode there has 76% of its kinetic energy on Ti, 13% on C and 11% on Al, and moves the atoms mostly perpendicular to c."]}, "run_times": {"this_property": ["r²SCAN single point (12 atoms, 768 k-points): 12 s on 4 vCPUs (AMD EPYC).", "r²SCAN single point, 47 runs: from 22 s (12 atoms, 768 k-points) to 9.8 min (48 atoms, 192 k-points) on 16 vCPUs, summing to 1.8 h.", "phonopy, phonon spectrum and thermal properties from given force constants (12 atoms): 2 s on 4 vCPUs (AMD EPYC).", "phonopy, phonon density of states from given force constants (12 atoms): 2 s on 4 vCPUs (Intel Xeon).", "phonopy, phonon dispersion from given force constants (12 atoms): 2 s on 4 vCPUs (AMD EPYC).", "Together these used 29 vCPU-hours."]}}